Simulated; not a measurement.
{"formula": "TaNi9Al2", "space_group": "P4/mmm", "property": "orbital make-up of the electronic states", "method": {"name": "r²SCAN, with Löwdin's projections of the states", "program": "our DFT code", "known_error": "In our tests on 61 crystals, our DFT code and VASP agreed within 0.05 eV on a centre and 1 point on a share nine times in ten, but another choice of orbitals often changes a share by 10 to 60% of itself, and typically moves a centre by 0.1 eV, or by 0.3 for an early metal's d and 0.7 for a metal's p."}, "notes": ["Our DFT code projects the states on free atoms' orbitals, made orthogonal by Löwdin's method, and our own script averages over energy, so counts and shares are approximate.", "A shell's centre is the mean energy of the middle 80% of its filled states, over all its element's atoms, and its marks are the means around their 10% and 90% points. Its count includes its share of the bonds, so a formally empty shell has one too.", "Energies are from the Fermi level, and states are counted down to −12 eV, or −17 for Ta 5d and Al 3p. A shell may have gaps between its marks, so its centre is a mean and needn't be a level. Weight in a distant band can pull a mark far out, and the centre too.", "Densities of states are of both spins, and are converged to about 5%, except beside narrow peaks and in dips. Those at the Fermi level are averaged over about 0.1 eV, so beside a steep edge they take in its tail.", "The rest of the states lies in shells that aren't named, such as most elements' outer s, or in no orbital, as between the atoms. Most metals' empty p shells aren't projected on, so their neighbours' counts and shares take in part of that weight.", "These states are calculated without spin–orbit coupling, which would split Ta 5d."], "caution": "The crystal's structure or ground state is in some doubt; see the notes after the results.", "structure": {"cell": {"a": 3.579, "c": 10.576}, "sites": [["Ta", "1a", 0, 0, 0], ["Ni", "1c", 0.5, 0.5, 0], ["Ni", "2e", 0, 0.5, 0.5], ["Ni", "2h", 0.5, 0.5, 0.3365], ["Ni", "4i", 0, 0.5, 0.1715], ["Al", "2g", 0, 0, 0.339]], "relaxed_in": "r²SCAN", "starting_structure": "a calculated one from the Materials Project"}, "values": {"filled_shells": {"Ta 5d": {"electrons_per_atom": 4.1, "centre_eV": -3.68, "lower_mark_eV": -5.5, "upper_mark_eV": -1.4}, "Ni 3d": {"electrons_per_atom": 8.9, "centre_eV": -2.1, "lower_mark_eV": -3.9, "upper_mark_eV": -0.7}, "Al 3p": {"electrons_per_atom": 2.4, "centre_eV": -4.31, "lower_mark_eV": -7.3, "upper_mark_eV": -1.7}}, "states_at_the_fermi_level_per_eV_per_atom": 0.46, "mean_states_per_eV_per_atom_in_ranges_from_the_fermi_level": {"−1.5 to 0 eV": 1.69, "−0.3 to 0 eV": 0.6, "0 to 0.3 eV": 0.3, "0 to 1.5 eV": 0.5}, "shares_at_the_fermi_level_percent": {"Ni 3d": 90, "Al 3p": 3, "Ta 5d": 2, "the rest": 5}, "states_at_the_fermi_level_per_eV_per_atom_of_its_element": {"Ta 5d": 0.099, "Ni 3d": 0.55, "Al 3p": 0.088}}, "ground_state": {"method": "r²SCAN", "program": "our DFT code", "energy_above_hull_meV_per_atom": 0, "magnetic_order": "ferromagnetic", "kind_of_order_is_decided_in_this_method": false}, "notes_on_the_results": {"notes": ["Within 1.5 eV of the Fermi level the density of states, per eV and atom and averaged over about 0.1 eV, is highest (2.63) at −1.20 eV. Within 1.5 eV of the Fermi level it is lowest (0.17) at +0.30 eV.", "The remaining notes are on the crystal's structure and ground state.", "The magnetic order is undecided, since the lowest states are too close to rank with confidence. DFT often gives a metal weak moments that the real one lacks, so this one's may not be real."]}, "run_times": {"this_property": ["Our DFT code, r²SCAN single point with density of states (12 atoms, 400 k-points, 2,268-point k-mesh for the density of states, spin-polarised): 63 s on 16 vCPUs (AMD EPYC)."]}}